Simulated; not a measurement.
{"subject": "Diffusion of one O adatom on monolayer MoTe₂", "series": ["Adatoms on monolayer MoTe₂, in which the adatom changes", "O adatoms on free-standing monolayers, in which the monolayer changes"], "substrate": "The cell has Mo₁₆Te₃₂ and one adatom, in 14.16 × 14.16 Å at 60°, and is 19.1 Å high. The sheet is free-standing, with no atom held, and its unstrained r²SCAN+rVV10 lattice constant is 3.540 Å. The clean slab was relaxed in each semilocal method, also from one random shake, which found nothing lower by over 0.02 eV.", "method": {"r²SCAN+rVV10": "Plane-wave PAW in the DFT code, with a cutoff of 570 eV (the middle of a smooth one), 2 × 2 k-points centred on Γ, Gaussian smearing of 0.01 eV extrapolated to zero, and a dipole correction. Spin is collinear, with a free moment. Each site and saddle is converged to 0.03 eV/Å on DFT's own forces, and each saddle's DFT curvature along its path is negative or nearly zero, unless a doubt says otherwise. Forces had an SCF tolerance of 1e-6 eV an atom, which is looser than the default. Each energy had the default, and the program's search for lower electronic states.", "rev-vdW-DF2": "Converged in the same way at its own lattice constant (-0.0%), with a cutoff of 510 eV. Its points began at r²SCAN+rVV10's, and it had no search of its own for other sites or paths.", "PBEsol": "Converged in the same way at its own lattice constant (-1.4%), with a cutoff of 510 eV. Its points began at r²SCAN+rVV10's, and it had no search of its own for other sites or paths.", "HSE06+D3(BJ)": "Single points on r²SCAN+rVV10's structures, at 510 eV, with the search for lower electronic states. D3 has its published weights, under which its coefficients can jump along a path, so the barriers are HSE06's without it. Only each route's highest saddle was repeated.", "search": "The learned potential PET-MAD-S v1.6.0, corrected to this case's 29 r²SCAN+rVV10 points, proposed the structures. From 8 unlike places it found 3 sites and traced 3 paths between sites. Exchange with the surface's atoms isn't covered. Every energy here is DFT's, but which sites a saddle joins, and the stability of each point in other directions, rest on that corrected potential.", "left_out": "The energies have no zero-point or thermal part, and no spin–orbit coupling. The cell is neutral, and the surface has no defects but those named."}, "known_errors": ["Against 87 measured barriers on flat faces, mostly of metals, r²SCAN+rVV10's median error is 26% (0.08 eV), more often too high than too low, which misses our mark of 20%. Between cases that share an adatom or a substrate and differ by over 0.1 eV, it has the right order in 169 of 186 pairs, with a mean error of 47% of the mean difference. The measurements have errors too, and those of different laboratories sometimes differ severalfold. Only 9 of them aren't on metals (Ge(001), Si(001), TiO2(110), graphene), and there the median error is 31% (0.09 eV), or 26% in PBEsol.", "Against 26 measured adsorption energies of metal atoms, nearly all on metals, r²SCAN+rVV10's median error is 26% (0.53 eV; always guessing the measured median gives 15%), and it binds too strongly in 21. That misses our mark of 10%.", "A harder search from other starts, begun on another potential, was made for 10 random cases of this sort. It changed 1 of 8 barriers by over 0.03 eV (+0.03 eV), and 1 more had a value in only one of the searches. Rearranged structures are only met by chance, and it met one over 0.1 eV below the usual search's lowest in none of those cases. In one its lowest site was 0.4 eV (15%) higher.", "In 5 random cases on sheets, a wider cell changed barriers by a mean of 0.01 eV (2% of their mean size) and at most 0.02 eV, and adsorption energies by a mean of 0.03 eV (1% of their mean size) and at most 0.08 eV. In 1 case the larger cell gave no barrier."], "meanings": "An adsorption energy is from the clean slab and the free atom, and is negative where the atom binds. A barrier for hopping is the highest saddle on the lowest route that was found from the adatom's lowest site to a copy of it, less that site's energy. A structure counts as rearranged, and not as a site, if an atom of the slab has left its place, or if the adatom lies over 2 Å below where it would touch the slab from above (by covalent radii).", "energies_eV": {"barrier for hopping, in the easiest direction": {"r²SCAN+rVV10": 0.954, "rev-vdW-DF2": 0.846, "PBEsol": 0.801, "HSE06": 1.05}, "adsorption energy": {"r²SCAN+rVV10": -2.74, "rev-vdW-DF2": -3.055, "PBEsol": -3.342, "HSE06+D3(BJ)": -2.522}}, "agreement_between_methods": ["The barrier for hopping spans 0.249 eV among these 4 methods, or 27% of their mean size.", "The adsorption energy spans 0.820 eV among these 4 methods, or 28% of their mean size.", "They agree on the sign of each energy that more than one of them gives."], "rates_per_second": {"about": "At 25, 100, 250 and 400 °C, for crossing one copy of that saddle from the site that its barrier counts from, by transition-state theory with no tunnelling or recrossing. Every method takes r²SCAN+rVV10's prefactors, which treat the adatom alone, on a held slab, as a quantum harmonic oscillator. The prefactors haven't been checked against measurements, and an error of 0.1 eV in a barrier changes a rate 49-fold at 25 °C and 5.6-fold at 400 °C.", "hopping, in the easiest direction": {"prefactor": "5.4e12, 4.9e12, 4.5e12, 4.3e12 (from vibrations of 3.7, 3.7 and 22.5 THz at the site, and 5.4 and 14.0 THz across the saddle)", "r²SCAN+rVV10": "4.1e-4, 6.4e-1, 2.9e3, 3.1e5", "rev-vdW-DF2": "2.7e-2, 1.8e1, 3.2e4, 2.0e6", "PBEsol": "1.6e-1, 7.5e1, 8.6e4, 4.3e6", "HSE06": "9.7e-6, 3.2e-2, 3.4e2, 5.9e4", "fastest_over_slowest": "1.6e4, 2.3e3, 2.5e2, 73"}}, "routes_in_r²SCAN+rVV10": {"barrier for hopping, in the easiest direction": "Routes of this height span the whole plane. On the corrected potential one of them has 1 move, of 3.5 Å, and advances by (1.8, 3.1) Å."}, "sites_and_saddles_in_r²SCAN+rVV10": {"lowest site": {"place": "the site above Te", "nearest_neighbours_A": "1 Te at 1.83", "height_over_the_clean_slab's_outermost_atom_A": 1.6, "most_displaced_atom_of_the_slab": "Te, by 0.22 Å", "adatom's_Bader_charge_e": -1.03, "adatom's_Hirshfeld_moment_muB": 0.0, "highest_filled_and_lowest_empty_level_at_the_sampled_k_points_from_the_vacuum_eV": {"r²SCAN+rVV10": [-5.47, -4.19], "HSE06+D3(BJ)": [-5.63, -4.01]}, "atoms_around_the_adatom_A": "O 0.00 0.00 0.00; Te 0.00 0.00 -1.82; Te 1.77 3.07 -1.58; Te 3.54 0.00 -1.58; Te -1.77 3.07 -1.58; Te 1.77 -3.07 -1.58; Te -1.77 -3.07 -1.58; Te -3.55 0.00 -1.58; Mo 1.86 -1.07 -3.41; Mo 0.00 2.14 -3.42; Mo -1.86 -1.07 -3.41"}, "saddle of the hop": {"energy_over_the_lowest_site_eV": 0.954, "place": "0.7 Å from a hexagon's centre", "nearest_neighbours_A": "1 Te at 1.98, 1 Te at 2.17", "height_over_the_clean_slab's_outermost_atom_A": 1.3, "most_displaced_atom_of_the_slab": "Te, by 0.17 Å", "adatom's_Bader_charge_e": -1.03, "adatom's_Hirshfeld_moment_muB": -0.04, "highest_filled_and_lowest_empty_level_at_the_sampled_k_points_from_the_vacuum_eV": {"r²SCAN+rVV10": [-5.15, -4.65], "HSE06+D3(BJ)": [-5.35, -4.45]}, "adatom's_rough_share_of_the_motion_along_the_path": 0.7, "atoms_around_the_adatom_A": "O 0.00 0.00 0.00; Te 0.54 1.42 -1.26; Te -1.12 -1.40 -1.22; Te 2.39 -1.52 -1.29; Mo -1.24 0.56 -3.12; Te -2.98 1.59 -1.31; Mo 2.35 0.51 -3.08; Mo 0.58 -2.47 -3.07"}, "other site 1": {"energy_over_the_lowest_site_eV": 0.939, "place": "0.7 Å from a hexagon's centre", "nearest_neighbours_A": "2 Te at 2.05", "height_over_the_clean_slab's_outermost_atom_A": 1.29, "most_displaced_atom_of_the_slab": "Te, by 0.17 Å", "adatom's_Bader_charge_e": -1.05, "adatom's_Hirshfeld_moment_muB": 0.0, "highest_filled_and_lowest_empty_level_at_the_sampled_k_points_from_the_vacuum_eV": {"r²SCAN+rVV10": [-5.2, -4.54]}, "atoms_around_the_adatom_A": "O 0.00 0.00 0.00; Te -0.54 1.58 -1.20; Te 1.09 -1.26 -1.20; Te -2.40 -1.39 -1.28; Mo 1.23 0.71 -3.10; Te 2.98 1.72 -1.29; Mo -2.33 0.67 -3.06; Mo -0.59 -2.35 -3.06"}}, "clean_surface": {"band_edges_on_a_Γ_centred_3x3_mesh_from_the_vacuum_eV": {"r²SCAN+rVV10": [-5.07, -3.9], "HSE06+D3(BJ)": [-5.21, -3.7]}, "the_same_at_the_k_points_of_the_adatom's_runs,_which_can_miss_the_edges": {"r²SCAN+rVV10": [-5.17, -3.78], "HSE06+D3(BJ)": [-5.31, -3.57]}}, "free_atom": {"moment_muB": {"r²SCAN+rVV10": 2.0, "rev-vdW-DF2": 2.0, "PBEsol": 2.0, "HSE06+D3(BJ)": 2.0}}, "run_times": ["r²SCAN+rVV10 scan of a sheet's lattice constant in the DFT code (3 atoms): 17 s on 8 vCPUs (AMD EPYC).", "r²SCAN+rVV10 relaxation of a clean slab (48 atoms): 219 s on 16 vCPUs (AMD EPYC).", "search for sites and paths on the learned potential PET-MAD-S v1.6.0 (49 atoms): 70 s on 8 vCPUs (AMD EPYC).", "r²SCAN+rVV10 single points that steer the search in the DFT code, 8 runs (49 atoms): 186 to 692 s each on 16 vCPUs (AMD EPYC, AMD EPYC 9755, Intel Xeon).", "search for sites and paths on the learned potential PET-MAD-S v1.6.0, corrected to the DFT points so far, 4 runs (49 atoms): 89 to 181 s each on 8 vCPUs (AMD EPYC, Intel Xeon).", "r²SCAN+rVV10 points that settle a minimum, and its search for lower states, in the DFT code, 2 runs (49 atoms): 505 to 916 s each on 16 vCPUs (AMD EPYC).", "r²SCAN+rVV10 points that settle a saddle, and its search for lower states, in the DFT code (49 atoms): 880 s on 16 vCPUs (AMD EPYC).", "r²SCAN+rVV10 single point of a clean slab, with the search for lower states, in the DFT code (48 atoms): 539 s on 16 vCPUs (Intel Xeon 6975P-C).", "r²SCAN+rVV10 states of a free atom in the DFT code (1 atoms): 51 s on 8 vCPUs (AMD EPYC).", "r²SCAN+rVV10 single point of a clean slab, for its band edges, in the DFT code (48 atoms): 10 s on 32 vCPUs (Intel Xeon).", "r²SCAN+rVV10 single points for the adatom's vibrations in the DFT code, 2 runs (49 atoms): 273 to 636 s each on 16 vCPUs (AMD EPYC 9755).", "rev-vdW-DF2 scan of a sheet's lattice constant in the DFT code (3 atoms): 22 s on 8 vCPUs (AMD EPYC).", "rev-vdW-DF2 relaxation of a clean slab, 2 runs (48 atoms): 20 to 241 s each on 16 vCPUs (Intel Xeon 6975P-C, Intel Xeon Platinum 8488C).", "rev-vdW-DF2 single point of a clean slab, with the search for lower states, in the DFT code (48 atoms): 197 s on 16 vCPUs (Intel Xeon Platinum 8488C).", "rev-vdW-DF2 states of a free atom in the DFT code (1 atoms): 38 s on 8 vCPUs (AMD EPYC).", "rev-vdW-DF2 points that settle a minimum, and its search for lower states, in the DFT code (49 atoms): 239 s on 16 vCPUs (AMD EPYC).", "rev-vdW-DF2 points that settle a saddle, and its search for lower states, in the DFT code (49 atoms): 708 s on 16 vCPUs (Intel Xeon).", "PBEsol scan of a sheet's lattice constant in the DFT code (3 atoms): 17 s on 8 vCPUs (AMD EPYC).", "PBEsol relaxation of a clean slab, 2 runs (48 atoms): 15 to 191 s each on 16 vCPUs (AMD EPYC, Intel Xeon).", "PBEsol single point of a clean slab, with the search for lower states, in the DFT code (48 atoms): 160 s on 16 vCPUs (AMD EPYC 9755).", "PBEsol states of a free atom in the DFT code (1 atoms): 16 s on 8 vCPUs (AMD EPYC).", "PBEsol points that settle a minimum, and its search for lower states, in the DFT code (49 atoms): 162 s on 16 vCPUs (AMD EPYC).", "PBEsol points that settle a saddle, and its search for lower states, in the DFT code (49 atoms): 354 s on 16 vCPUs (AMD EPYC).", "HSE06+D3(BJ) single point of a clean slab, with the search for lower states, in the DFT code (48 atoms): 64 s on one H100.", "HSE06+D3(BJ) states of a free atom in the DFT code (1 atoms): 41 s on 8 vCPUs (AMD EPYC).", "HSE06+D3(BJ) single point of a clean slab, for its band edges, in the DFT code (48 atoms): 9 s on one H100.", "HSE06+D3(BJ) single points, with the search for lower states, in the DFT code (49 atoms): 118 s on one H100."]}